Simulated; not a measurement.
{"formula": "AgCd2GaSe4", "space_group": "Pm", "property": "Bader charges", "method": {"name": "r²SCAN+rVV10, with Bader's analysis of the density", "program": "our DFT code", "known_error": "In our tests on over 100 crystals, our DFT code's and VASP's mean charges of an element differed by 0.01 e in the median, and by about 0.3 e at most, in perchlorates, where our DFT code's match a calculation with all the electrons."}, "notes": ["Sites are numbered by element in the order of the structure's list, and are given only where an element's atoms differ by 0.05 e or more.", "A Bader charge is not an oxidation state: in a salt it's usually smaller, and in an alloy it also counts how the atoms share the space.", "Our own script averages the atoms' charges, and gives any maximum of the density on a bond between two like atoms of a non-metal or metalloid to those atoms.", "Electrons between the atoms, as in an electride, count as an atom's unless the density has a maximum there.", "The remaining notes are on the crystal's structure and ground state.", "r²SCAN+rVV10 puts Cu's and Ag's filled d levels too high, so such a compound's gap is typically 0.6 to 1.1 eV too narrow, and can close."], "caution": "The crystal's structure or ground state is in some doubt; see the notes after the results.", "structure": {"cell": {"a": 6.955, "b": 4.15, "c": 7.418, "beta": 90.74}, "sites": [["Ag", "1a", 0, 0, 0], ["Cd", "1b", 0.0236, 0.5, 0.4978], ["Cd", "1b", 0.4805, 0.5, 0.8529], ["Ga", "1a", 0.4998, 0, 0.3322], ["Se", "1a", 0.1573, 0, 0.3217], ["Se", "1a", 0.6291, 0, 0.0341], ["Se", "1b", 0.1146, 0.5, 0.8296], ["Se", "1b", 0.6249, 0.5, 0.4947]], "relaxed_in": "r²SCAN+rVV10", "starting_structure": "a calculated one from the Materials Project"}, "values": {"mean_charges_e": {"Ag": 0.31, "Cd": 0.8, "Ga": 1.07, "Se": -0.75}, "charges_of_unlike_sites_e": {"Se1": -0.74, "Se2": -0.74, "Se3": -0.71, "Se4": -0.79}, "mean_basin_volumes_Å3": {"Ag": 23.0, "Cd": 22.3, "Ga": 15.8, "Se": 32.7}}, "ground_state": {"method": "r²SCAN+rVV10", "program": "our DFT code", "energy_above_hull_meV_per_atom": 80, "magnetic_order": "none"}, "notes_on_the_results": {"notes": ["The remaining notes are on the crystal's structure and ground state.", "Another structure of this formula, one from Alexandria in space group I-42m, lies 78 meV per atom below the crystal."]}, "run_times": {"this_property": ["Our DFT code, r²SCAN+rVV10 single point with Bader charges (8 atoms, 400 k-points): 29 s on 16 vCPUs (AMD EPYC)."]}}